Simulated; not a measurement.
{"formula": "Tl4LaF7", "space_group": "C2/m", "property": "relaxed structure and formation energy", "method": {"name": "r²SCAN+rVV10", "program": "our DFT code", "known_error": "On layered crystals in our tests, it missed measured formation enthalpies by 0.08 eV per atom and volumes by 1.9% on average; but in 131 F-rich crystals, r²SCAN+rVV10, mostly without a U, made every volume smaller than the measured one, by 6% on average. Its competing phases and elements may have used any of our builds. Put on one zero, their energies agreed within 0.13 meV per atom in nine of ten, but about one magnetic run in fifty ended in another state."}, "notes": ["The values with spin–orbit coupling rest on a further run, with no atom moved. All the others leave it out. In our tests on six compounds, our DFT code and VASP differed by 0.01 eV per atom on average in the coupling's effect on the formation energy.", "The hull is built from a list of measured and predicted phases of these elements, in the same method. Most of those were relaxed by a learned potential and then loosely by DFT, which in a few left the potential's cell as it was.", "Without spin–orbit coupling, which lowers free atoms of Tl, Pb, Bi and Po, the cohesive energy is too high.", "A label such as Tl1 counts that element's sites, in the structure's order.", "Our list of phases has no other structure of this formula, so none was compared.", "Without spin–orbit coupling, the gap in r²SCAN+rVV10 of a halide of Tl or Pb is typically about 10% too narrow.", "With spin–orbit coupling a gap in r²SCAN+rVV10 is usually too narrow, so it needn't be nearer the real one than the gap without."], "caution": "Some of these results are doubtful; see the notes after them.", "structure": {"cell": {"a": 16.708, "b": 4.69, "c": 6.358, "beta": 101.82}, "sites": [["Tl", "4i", 0.259, 0, 0.7565], ["Tl", "4i", 0.4012, 0, 0.445], ["La", "2a", 0, 0, 0], ["F", "2b", 0, 0.5, 0], ["F", "4i", 0.0969, 0, 0.7806], ["F", "4i", 0.1042, 0, 0.3004], ["F", "4i", 0.2844, 0, 0.1399]], "relaxed_in": "r²SCAN+rVV10", "before_relaxation": {"source": "a calculated one from the Alexandria database", "space_group": "C2/m", "cell": {"a": 19.593, "b": 4.614, "c": 6.635, "beta": 106.82}, "sites": [["Tl", "4i", 0.288, 0, 0.8055], ["Tl", "4i", 0.4051, 0, 0.4339], ["La", "2a", 0, 0, 0], ["F", "2b", 0, 0.5, 0], ["F", "4i", 0.0724, 0, 0.776], ["F", "4i", 0.1033, 0, 0.2847], ["F", "4i", 0.2822, 0, 0.1805]]}}, "values": {"formation_energy_eV_per_atom": -2.647, "energy_above_hull_meV_per_atom": 132, "cohesive_energy_eV_per_atom": 4.3, "band_gap_eV": 3.03, "gap_is_direct": false, "least_direct_gap_eV": 3.3, "density_g_per_cm3": 7.42, "volume_Å3_per_atom": 20.32, "magnetic_order": "none", "formation_energy_with_spin_orbit_eV_per_atom": -2.589, "band_gap_with_spin_orbit_eV": 2.83, "least_direct_gap_with_spin_orbit_eV": 3.1, "dimensions_of_bonding": 2, "is_polar": false, "nearest_neighbours_Å": {"La–F": 2.31, "Tl–F": 2.39}, "neighbours": {"Tl1": "4 F (1 at 2.39, 2 at 2.58 and 1 at 2.75 Å) [TlF₄, all to one side, with angles of 70, 75, 85 and 131°]", "Tl2": "5 F (1 at 2.45, 2 at 2.75 and 2 at 2.86 Å)", "La": "6 F (2 at 2.31, 2 at 2.34 and 2 at 2.35 Å) [LaF₆ octahedron]", "F1": "2 La at 2.35 Å (180° apart)", "F2": "1 La at 2.34 Å and 3 Tl at 2.75 Å", "F3": "1 La at 2.31 Å and 2 Tl at 2.86 Å", "F4": "4 Tl (1 at 2.39, 1 at 2.45 and 2 at 2.58 Å)"}, "shortest_distances_of_other_pairs_Å": {"Tl–Tl": 3.23}, "lowest_mixture_of_other_formulas": [{"formula": "TlF", "space_group": "Pbcm", "share_of_atoms": 0.667, "formation_energy_eV_per_atom": -1.889, "structure_is_from": "the Materials Project"}, {"formula": "LaF3", "space_group": "P6_3cm", "share_of_atoms": 0.333, "formation_energy_eV_per_atom": -4.559, "structure_is_from": "the Materials Project"}], "energy_above_that_mixture_meV_per_atom": 132}, "notes_on_the_results": {"notes": ["DFT reaches this structure both by itself and after a learned potential has taken the relaxation's first steps. No distortion of lower symmetry was looked for, except any that an order of spins or orbitals brings, so the crystal may be unstable against one.", "The crystal's relaxation moved far from the starting structure.", "Through its 4 F, Tl1 shares edges with 4 Tl, and corners with 3 Tl (Tl–F–Tl 131 to 139°) and 1 La. Through its 5 F, Tl2 shares edges with 4 Tl, and corners with 1 Tl (Tl–F–Tl 139°) and 4 La. Through its 6 F, La shares corners with 10 Tl and 2 La (La–F–La 180°).", "The strongest bonds, judged by their lengths, form layers, and the shortest contact between those is Tl–F at 2.86 Å.", "The formation energy is relative to hcp Tl, double hcp La and F₂ molecules.", "No moments survive from a start with parallel spins.", "The band gap is indirect, from a point near k = (0, 0.51, 0) to a point near k = (0.99, 0.37, −0.5). The least direct gap lies at a point near k = (1.11, 0.36, −0.4). Here k is in the reciprocal axes of the conventional cell."]}, "run_times": {"relaxation_and_ground_state": ["The learned potential PET-MAD, first guess at the structure, which DFT may not use (12 atoms): 16 s on 4 vCPUs (Intel Xeon).", "Our DFT code, r²SCAN+rVV10 single point, 3 runs (12 atoms, 36 k-points): from 7 s to 15 s (spin-polarised) on 4 vCPUs (Intel Xeon), summing to 35 s.", "Our DFT code, r²SCAN+rVV10 relaxation, 5 runs (12 atoms): from 5 s (36 k-points, 2 steps) to 28 s (36 k-points, 16 steps) on 16 vCPUs (Intel Xeon), summing to 65 s.", "Our DFT code, r²SCAN+rVV10 relaxation (12 atoms, 24 k-points, 11 steps): 21 s on 4 vCPUs (Intel Xeon).", "Our DFT code, r²SCAN+rVV10 single point with band energies, 3 runs (12 atoms, 48 k-points): from 8 s (bands at 90 k-points) to 10 s (bands at 44 k-points) on 16 vCPUs (Intel Xeon), summing to 28 s.", "Our DFT code, r²SCAN+rVV10 single point with band energies (12 atoms, 48 k-points, bands at 7 k-points): 9 s on 4 vCPUs (Intel Xeon).", "Our DFT code, r²SCAN+rVV10+SOC single point with band energies, 2 runs (12 atoms, 36 k-points): 17 s (bands at 14 k-points) and 20 s (with a search for the band edges over many further k-points) on 16 vCPUs (Intel Xeon).", "Together these used 40 vCPU-minutes."]}}